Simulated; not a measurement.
{"formula": "Sr6YCr(BO3)6", "space_group": "R-3", "property": "lattice thermal conductivity", "of": {"temperature_K": 300}, "method": {"name": "the phonons' Boltzmann equation with three-phonon, four-phonon and isotope scattering but none by spins, and wave-like tunnelling between branches, on forces from r²SCAN+U", "program": "The DFT code, phono3py 4.13 and FourPhonon 1.3, with our own scripts for the force constants", "known_error": "In our test of r²SCAN near 300 K on 44 crystals that are bonded in three dimensions, it lay typically 13% above single crystals' measured values and 50% above polycrystals', and one in ten was off by a factor of 2. None of those was a metal or a magnet, or held hydrogen."}, "notes": ["The crystal is taken as perfectly ordered, and any mixing of its elements on one kind of site, as in a solid solution, would usually lower the conductivity, and greatly if their masses differ widely.", "The conductivity is a mean over directions, for the perfect lattice as it is at 0 K, whether or not that survives to this temperature.", "The force constants were fitted to the forces in 48 randomly displaced supercells, with Born charges found by perturbation theory with PBEsol+U, on the crystal as relaxed in that, with a U of 2.8 eV on Cr.", "The forces are those of the ferromagnetic state that was calculated, at 0 K. Heat that the spins carry is left out, and so is their scattering of phonons. That scattering would lower the lattice's part, above all where the spins are disordered. In our test at 300 K, MnF₂, MnO and MnTe, and NiO and Fe₂O₃ with a U, came out at 0.7 to 1.4 times their measured conductivities, but Cr₂O₃ at 3.4 times.", "The strongest bonds set the cubic forces' share, which says little of a loosely held atom.", "The carriers' medians are weighted by the heat that each mode carries, and that of the free path needn't be the product of the other two. These medians follow whichever modes still carry the heat, so more scattering can raise them.", "Branches are counted from the lowest at each wavevector.", "The phonons' mesh has 135 wavevectors, and a listed mode's share of the heat is that of all its equivalent wavevectors together. The modes nearest Γ also stand for the longer waves that the mesh misses, so their shares, and those of the lowest frequencies, depend on the mesh.", "Tunnelling between branches is in the conductivity, and is left out of the shares of the heat and of the medians.", "The grains' walls are taken to scatter every phonon. The values by axis within one grain have the bulk crystal's tunnelling.", "An element's sites are numbered in the order in which the structure lists them.", "The heat capacity and the diffusivity too are the vibrations' alone.", "Wavevectors q are in the reciprocal axes of the conventional cell.", "The remaining notes are on the crystal's structure and ground state.", "In our tests on oxides, the gap in r²SCAN with a U missed measured ones by 0.5 eV on average, and was about as often too wide as too narrow.", "r²SCAN+U can choose the wrong magnetic order, or give one to a crystal that really has none."], "caution": "The crystal's structure or ground state is in some doubt; see the notes after the results.", "structure": {"cell": {"a": 12.194, "c": 9.141}, "sites": [["Sr", "18f", 0.0426, 0.4716, 0.3049], ["Y", "3a", 0, 0, 0], ["Cr", "3b", 0, 0, 0.5], ["B", "18f", 0.057, 0.1923, 0.2414], ["O", "18f", 0.0071, 0.2632, 0.1908], ["O", "18f", 0.0326, 0.8715, 0.1509], ["O", "18f", 0.0432, 0.157, 0.3874]], "relaxed_in": "r²SCAN+U (U = 1 eV on Cr)", "starting_structure": "a calculated one from the Materials Cloud three-dimensional crystals database, as copied in the data set Massive Atomic Diversity"}, "values": {"conductivity_W_per_m_K": 2.3, "conductivity_by_axis_W_per_m_K": {"a": 2.1, "b": 2.1, "c": 2.5}, "isotopically_pure_conductivity_W_per_m_K": 2.3, "conductivity_in_100_nm_grains_W_per_m_K": 1.8, "conductivity_by_axis_within_one_100_nm_grain_W_per_m_K": {"a": 1.7, "b": 1.7, "c": 2.0}, "frequency_below_which_heat_is_carried_in_100_nm_grains_cm-1": {"50%": 58, "90%": 169}, "percent_of_heat_by_the_lowest_three_branches_in_100_nm_grains": 76, "lattice_thermal_diffusivity_mm2_per_s": 0.99, "isochoric_heat_capacity_MJ_per_m3_K": 2.29, "heat_carriers": {"median_free_path_nm": 24, "median_speed_km_per_s": 3.0, "median_lifetime_ps": 6.0, "percent_of_heat_capacity_that_carries_half_the_heat": 0.55}, "frequency_below_which_heat_is_carried_cm-1": {"50%": 55, "90%": 144}, "percent_of_heat_by_frequency_cm-1": {"0 to 50": 46, "50 to 75": 33, "75 to 100": 4, "100 to 125": 4, "125 to 150": 4, "150 to 175": 2, "175 to 200": 1, "200 to 225": 1, "225 to 250": 1, "over 250": 4}, "percent_of_heat_by_branch": {"1": 31, "2": 31, "3": 19, "4": 1, "5": 0, "6": 0, "7 to 96": 17}, "modes_that_carry_the_most_heat": [{"branch": 3, "at": "q = (1/3, 0, 0)", "equivalent_wavevectors": 6, "frequency_cm-1": 58, "speed_km_per_s": 5.0, "lifetime_ps": 6.0, "percent_of_heat": 7.5}, {"branch": 1, "at": "q = (1/3, 0, 0)", "equivalent_wavevectors": 6, "frequency_cm-1": 32, "speed_km_per_s": 3.0, "lifetime_ps": 16, "percent_of_heat": 7.3}, {"branch": 2, "at": "q = (0, 1/3, 1/5)", "equivalent_wavevectors": 6, "frequency_cm-1": 43, "speed_km_per_s": 3.1, "lifetime_ps": 18, "percent_of_heat": 7.0}, {"branch": 2, "at": "q = (1/3, 0, 0)", "equivalent_wavevectors": 6, "frequency_cm-1": 37, "speed_km_per_s": 3.4, "lifetime_ps": 11, "percent_of_heat": 6.2}, {"branch": 1, "at": "q = (0, 1/3, 1/5)", "equivalent_wavevectors": 6, "frequency_cm-1": 40, "speed_km_per_s": 3.1, "lifetime_ps": 16, "percent_of_heat": 6.2}, {"branch": 2, "at": "q = (1/3, 0, 1/5)", "equivalent_wavevectors": 6, "frequency_cm-1": 43, "speed_km_per_s": 3.1, "lifetime_ps": 13, "percent_of_heat": 5.0}, {"branch": 3, "at": "q = (0, 0, 1/5)", "equivalent_wavevectors": 2, "frequency_cm-1": 49, "speed_km_per_s": 6.3, "lifetime_ps": 10, "percent_of_heat": 4.5}, {"branch": 1, "at": "q = (1/3, 0, 1/5)", "equivalent_wavevectors": 6, "frequency_cm-1": 42, "speed_km_per_s": 3.3, "lifetime_ps": 7.3, "percent_of_heat": 3.1}], "heat_capacity_weighted_anharmonic_linewidth_percent_of_frequency": 2.3, "cubic_forces_at_classical_thermal_displacements_percent_of_harmonic": 14, "four_phonon_percent_of_heat_carrying_phonons_scattering": 8, "tunnelling_percent_of_conductivity": 17}, "ground_state": {"method": "r²SCAN+U", "program": "dft", "energy_above_hull_meV_per_atom": 0, "magnetic_order": "ferromagnetic", "kind_of_order_is_decided_in_this_method": false}, "notes_on_the_results": {"notes": ["The conductivity would be 8% higher without four-phonon scattering, and unchanged in the relaxation-time approximation.", "Our own correction for the longest sound waves, which phono3py's mesh samples poorly, gives 18% of the conductivity.", "Tunnelling isn't calculated again for the mean values without four-phonon scattering, with one isotope of each element and in grains, but is held at 0.39 W/(m K).", "By the fitted force constants, the lowest optical mode at Γ is 96 cm⁻¹, moving the atoms mostly perpendicular to c, with 87% of its kinetic energy on Sr and 11% on O; and the lowest mode of the waves that double the cell, at q = (1/2, 0, 1/2), is 67 cm⁻¹, with 70% of its kinetic energy on Sr and 20% on O (11% on O3).", "A separate calculation of its harmonic spectrum, by frozen waves, found no imaginary mode at its own wavevectors.", "The remaining notes are on the crystal's structure and ground state.", "The magnetic order is undecided, since the lowest states are too close to rank with confidence. The spins lie 7.7 Å or more apart and hardly couple, so they would be paramagnetic at all but the lowest temperatures."]}, "run_times": {"this_property": ["Drawing of randomly displaced supercells: 3 s on 4 vCPUs (AMD EPYC).", "r²SCAN+U single point, 52 runs (spin-polarised): from 14 s (96 atoms, 2 k-points) to 2.2 min (160 atoms, 2×2×2 k-mesh) on 16 vCPUs, summing to 35 min.", "PBEsol+U single point (32 atoms, 3×3×3 k-mesh, spin-polarised): 15 s on 4 vCPUs (AMD EPYC).", "PBEsol+U single point (32 atoms, 100 k-points, spin-polarised): 14 s on 16 vCPUs (AMD EPYC).", "PBEsol+U relaxation (32 atoms, 3×3×3 k-mesh, spin-polarised, 7 steps): 12 s on 16 vCPUs (AMD EPYC).", "PBEsol+U single point with band energies, 4 runs (32 atoms, 100 k-points, spin-polarised): from 15 s (bands at 7 k-points) to 26 s (bands at 52 k-points) on 16 vCPUs (AMD EPYC), summing to 77 s.", "PBEsol+U DFPT permittivity and Born charges with their ground state (32 atoms, 3×3×3 k-mesh, 4×4×4 k-mesh for the field's response in a reduced basis, spin-polarised): 3.3 min on 16 vCPUs (AMD EPYC).", "phono3py and FourPhonon, phonon Boltzmann transport with three-phonon scattering and randomly sampled four-phonon processes, after a fit of force constants to given forces (32 atoms, 135 three-phonon q-points): 5.2 min on 16 vCPUs (Intel Xeon).", "Together these used 12 vCPU-hours."]}}